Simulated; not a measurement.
{"formula": "BaScAsH2", "space_group": "Cmcm", "property": "electric field gradients and quadrupole couplings", "method": {"name": "r²SCAN", "program": "dft", "known_error": "In our tests on 74 crystals, 83 quadrupole couplings of various elements lay typically 10% from the measured ones, and within 25% four times in five, though small ones can be far off."}, "notes": ["The gradients are for atoms at rest. Vzz is the tensor's principal value of largest size. A coupling is the size of eQVzz/h, for the isotope's tabulated quadrupole moment Q (Stone, IAEA, INDC(NDS)-0833, 2021).", "Our tests had no ²H."], "caution": "The crystal's structure or ground state is in some doubt; see the notes after the results.", "structure": {"cell": {"a": 3.973, "b": 12.603, "c": 7.516}, "sites": [["Ba", "4c", 0, 0.269, 0.25], ["Sc", "4a", 0, 0, 0], ["As", "4c", 0, 0.5407, 0.25], ["H", "8f", 0, 0.1578, 0.5542]], "relaxed_in": "r²SCAN", "starting_structure": "a calculated one from the Alexandria database"}, "values": {"sites": {"Ba": {"Vzz_1e21_V_per_m2": -3.66, "asymmetry": 0.7, "isotope": "137Ba", "quadrupole_coupling_size_MHz": 20.9, "highest_NQR_line_MHz": 11.3}, "Sc": {"Vzz_1e21_V_per_m2": -1.27, "asymmetry": 0.05, "isotope": "45Sc", "quadrupole_coupling_size_MHz": 6.74, "highest_NQR_line_MHz": 1.44}, "As": {"Vzz_1e21_V_per_m2": 2.72, "asymmetry": 0.27, "Vzz_axis": "along b", "isotope": "75As", "quadrupole_coupling_size_MHz": 20.4, "highest_NQR_line_MHz": 10.3}, "H": {"Vzz_1e21_V_per_m2": 0.32, "asymmetry": 0.05, "isotope": "2H", "quadrupole_coupling_size_MHz": 0.022, "highest_NQR_line_MHz": 0.017}}}, "ground_state": {"method": "r²SCAN", "program": "dft", "energy_above_hull_meV_per_atom": 0, "magnetic_order": "none"}, "notes_on_the_results": {"notes": ["By Löwdin's projections, As's p orbital along the axis of Vzz holds 1.35 electrons, and the two across it 1.39 each on average. These counts move charge from anions to cations, so they compare only between sites with like neighbours, and to about 0.03 electron. In our tests an imbalance of under 0.2 electron followed the gradient poorly.", "The remaining notes are on the crystal's structure and ground state.", "In r²SCAN, a gap as narrow as this crystal's is often half the real one, or less."]}, "run_times": {"this_property": ["r²SCAN single point with electric field gradients (10 atoms, 240 k-points): 23 s on 4 vCPUs (Intel Xeon).", "r²SCAN single point (10 atoms, 240 k-points): 31 s on 4 vCPUs (Intel Xeon).", "Together these used 3.6 vCPU-minutes."]}}